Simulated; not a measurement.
{"formula": "Sr2Fe3Sb(PO4)6", "space_group": "R3", "property": "relaxed structure and formation energy", "method": {"name": "r²SCAN+U (U = 2.5 eV on Fe)", "program": "dft", "known_error": "On oxides and halides with a U in our tests, it missed measured formation enthalpies by 0.03 eV per atom and volumes by 1% on average. Its competing phases and elements may have used one too. Put on one zero, their energies agreed within 0.13 meV per atom in nine of ten, but about one magnetic run in fifty ended in another state."}, "notes": ["The values with spin–orbit coupling rest on a further run, with no atom moved and the spins started along c. All the others leave it out.", "The hull is built from a list of measured and predicted phases of these elements, in the same method. Most of those were relaxed by a learned potential and then loosely by DFT, which in a few left the potential's cell as it was.", "The energies of the metals with a U, and of O₂, F₂ and Cl₂, each have a shift that is fitted to measured formation enthalpies.", "A label such as Sr1 counts that element's sites, in the structure's order.", "Our list of phases has no other structure of this formula, so none was compared.", "In our tests on oxides, the gap in r²SCAN with a U missed measured ones by 0.5 eV on average, and was about as often too wide as too narrow.", "r²SCAN+U can choose the wrong magnetic order, or give one to a crystal that really has none."], "structure": {"cell": {"a": 8.332, "c": 22.882}, "sites": [["Sr", "3a", 0, 0, -0.0002], ["Sr", "3a", 0, 0, 0.4957], ["Fe", "3a", 0, 0, 0.1475], ["Fe", "3a", 0, 0, 0.3465], ["Fe", "3a", 0, 0, 0.6426], ["Sb", "3a", 0, 0, 0.8432], ["P", "9b", -0.0001, 0.7082, 0.744], ["P", "9b", 0.0018, 0.2909, 0.2446], ["O", "9b", 0.0731, 0.2064, 0.8993], ["O", "9b", -0.0242, 0.807, 0.4071], ["O", "9b", 0.069, 0.2258, 0.1929], ["O", "9b", 0.0071, 0.8068, 0.688], ["O", "9b", 0.1466, 0.4534, 0.9681], ["O", "9b", 0.1817, 0.7402, 0.4641], ["O", "9b", 0.1317, 0.4991, 0.2511], ["O", "9b", 0.1944, 0.7406, 0.756]], "relaxed_in": "r²SCAN+U (U = 2.5 eV on Fe)", "before_relaxation": {"source": "a calculated one from the Materials Project", "space_group": "R3", "cell": {"a": 8.607, "c": 22.978}, "sites": [["Sr", "3a", 0, 0, 0], ["Sr", "3a", 0, 0, 0.4956], ["Fe", "3a", 0, 0, 0.146], ["Fe", "3a", 0, 0, 0.3456], ["Fe", "3a", 0, 0, 0.6448], ["Sb", "3a", 0, 0, 0.8458], ["P", "9b", 0.0005, 0.7103, 0.744], ["P", "9b", 0.003, 0.2874, 0.2452], ["O", "9b", 0.0263, 0.1871, 0.904], ["O", "9b", 0.0275, 0.8356, 0.4052], ["O", "9b", 0.0358, 0.2108, 0.1899], ["O", "9b", 0.0384, 0.8301, 0.6911], ["O", "9b", 0.1613, 0.4521, 0.9668], ["O", "9b", 0.1619, 0.71, 0.4683], ["O", "9b", 0.1642, 0.477, 0.2529], ["O", "9b", 0.1679, 0.6934, 0.7539]]}}, "values": {"formation_energy_eV_per_atom": -2.455, "energy_above_hull_meV_per_atom": 0, "band_gap_eV": 2.84, "gap_is_direct": true, "least_direct_gap_eV": 2.84, "density_g_per_cm3": 3.75, "volume_Å3_per_atom": 12.74, "magnetic_order": "ferrimagnetic", "kind_of_order_is_decided_in_this_method": true, "net_moment_μB_per_formula_unit": 5.0, "formation_energy_with_spin_orbit_eV_per_atom": -2.453, "band_gap_with_spin_orbit_eV": 2.83, "dimensions_of_bonding": 3, "is_polar": true, "nearest_neighbours_Å": {"P–O": 1.51, "Fe–O": 1.94, "Sb–O": 1.96, "Sr–O": 2.53}, "neighbours": {"Sr1": "12 O (6 at 2.58 to 2.75 and 6 at 3.42 to 3.49 Å) and 1 Fe at 3.38 Å [6 more O at 3.86 to 3.89 Å]", "Sr2": "12 O (3 at 2.53, 3 at 2.56 and 6 at 3.28 Å)", "Fe1, Fe2 and Fe3": "6 O at 1.94 to 2.06 Å [FeO₆ octahedron, angles 79 to 100°]", "Sb": "6 O (3 at 1.96 and 3 at 1.98 Å) [SbO₆ octahedron, angles 83 to 94°]", "P1 and P2": "4 O at 1.51 to 1.59 Å", "O1": "1 P at 1.59 Å, 1 Sb at 1.98 Å (P–O–Sb 140°) and 1 Sr at 2.75 Å", "O2, O7 and O8": "1 P at 1.52 to 1.53 Å, 1 Fe at 2.05 to 2.06 Å (P–O–Fe 135 to 140°) and 1 Sr at 2.53 to 2.58 Å", "O3, O4 and O5": "1 P at 1.51 to 1.52 Å, 1 Fe at 1.94 to 1.97 Å (P–O–Fe 140 to 154°) and 1 Sr at 3.28 to 3.49 Å", "O6": "1 P at 1.59 Å, 1 Sb at 1.96 Å (P–O–Sb 139°) and 1 Sr at 3.28 Å"}, "shortest_distances_of_other_pairs_Å": {"Sr–Fe": 3.36, "Sr–P": 3.46, "Sr–Sb": 3.58}, "lowest_mixture_of_other_formulas": [{"formula": "SrFe2(P2O7)2", "space_group": "P-1", "share_of_atoms": 0.7, "formation_energy_eV_per_atom": -2.492, "structure_is_from": "the Materials Project"}, {"formula": "Sr2P2O7", "space_group": "Pnma", "share_of_atoms": 0.122, "formation_energy_eV_per_atom": -3.117, "structure_is_from": "the Materials Project"}, {"formula": "FeSbO4", "space_group": "I4_1md", "share_of_atoms": 0.1, "formation_energy_eV_per_atom": -1.694, "structure_is_from": "the Materials Project"}, {"formula": "SbO(PO4)", "space_group": "C2/c", "share_of_atoms": 0.078, "formation_energy_eV_per_atom": -2.045, "structure_is_from": "the Materials Project"}], "energy_above_that_mixture_meV_per_atom": -1}, "notes_on_the_results": {"notes": ["DFT reaches this structure both by itself and after a learned potential has taken the relaxation's first steps. No distortion of lower symmetry was looked for, except any that an order of spins or orbitals brings, so the crystal may be unstable against one.", "Through its 12 O, Sr1 shares faces with 1 Fe and 1 Sb, edges with 6 P, and corners with 6 Fe. Through its 12 O, Sr2 shares faces with 2 Fe, edges with 6 P, and corners with 3 Fe and 3 Sb. Through its 6 O, each Fe shares a face with 1 Sr, and corners with 3 Sr and 6 P. Through its 6 O, Sb shares a face with 1 Sr, and corners with 3 Sr and 6 P. Through its 4 O, each P shares edges with 2 Sr, and corners with 3 Fe and 1 Sb.", "The formation energy is relative to fcc Sr (ferromagnetic in r²SCAN, unlike the real metal; the moments lower that metal by about 8 meV per Sr atom), Fe's fitted energy, rhombohedral Sb, black P (measured enthalpies usually start from red P or else from white P, which lies higher) and O₂'s fitted energy.", "Occupations of the d shells' natural orbitals, out of 1 for each spin, with U = 2.5 eV on Fe: Fe1, majority 1.00, 0.99 × 4 and minority 0.23 × 2, 0.08 × 3; Fe2, majority 1.00, 0.99 × 4 and minority 0.21 × 2, 0.09 × 2, 0.07; Fe3, majority 1.00, 0.99 × 4 and minority 0.21 × 2, 0.09 × 2, 0.08.", "The band gap is direct, at the zone-boundary point k = (0, 0.5, 1). Both edges of the gap belong to the minority spin. Here k is in the reciprocal axes of the conventional cell."]}, "run_times": {"relaxation_and_ground_state": ["The learned potential PET-OMat, first guess at the structure, which DFT may not use (36 atoms): 10 s on 4 vCPUs (Intel Xeon).", "r²SCAN+U single point, 24 runs (spin-polarised): from 11 s (36 atoms, 25 k-points, light settings) to 2.4 min (72 atoms, 54 k-points) on 16 vCPUs (AMD EPYC), summing to 13 min.", "r²SCAN+U relaxation, 2 runs (36 atoms, spin-polarised): 27 s (16 k-points, 8 steps) and 36 s (25 k-points, 7 steps) on 16 vCPUs (AMD EPYC).", "r²SCAN+U single point (36 atoms, 25 k-points, light settings): 46 s on 4 vCPUs (AMD EPYC).", "r²SCAN+U single point with band energies, 4 runs (36 atoms, spin-polarised): from 28 s (16 k-points, bands at 15 k-points) to 93 s (108 k-points, bands at 44 k-points) on 16 vCPUs (AMD EPYC), summing to 4.4 min.", "r²SCAN+U+SOC single point with band energies (36 atoms, 16 k-points, bands at 15 k-points): 4.0 min on 16 vCPUs (AMD EPYC).", "Together these used 6.0 vCPU-hours."]}}